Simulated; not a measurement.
{"material": "KNbO₃/LaGa₀.₅Lu₀.₅O₃ on KTaO₃(001)", "family": "junctions of perovskite oxides", "design": {"substrate": "KTaO3", "face": "001", "first": "KNbO3", "second": "LaGa0.5Lu0.5O3"}, "junction": "KNbO₃/LaGa₀.₅Lu₀.₅O₃ on KTaO₃(001)", "structure": "perovskite", "substrate": "KTaO₃", "face": "(001)", "method": {"program": "dft", "version": "0.2.0 for most permittivities and relaxations of superlattices for the spin–orbit shift of a valence edge with Lu 4f", "settings": "PAW at 520 eV. Each layer is relaxed in r²SCAN as a strained bulk crystal. Its band edges are those of a dielectric-dependent hybrid, which is PBE0 with its share of exact exchange set once to the inverse of the layer's electronic permittivity in r²SCAN. r²SCAN adds the shifts from a finer k-mesh and from spin–orbit coupling. The potentials at the atoms of an r²SCAN superlattice line up the two layers, whose middles are held while the interfaces relax, and the barriers are the mean of its two interfaces'. Its mesh is 2×2×2 wherever r²SCAN's shifts on that are within 0.02 eV of those on the hybrids' usual mesh."}, "check_against_measurements": {"summary": "The barrier for holes was compared with five measured junctions (Schafranek et al., 2011; Treske et al., 2015; Baniecki et al., 2017; Kim et al., 2019; Hoffmann et al., 2026), which are too few for a verdict. Two of the five are photoemission values that their authors think 0.3 and 0.4 eV too small, and two more junctions were left out since laboratories disagree. Its mean error was 0.58 eV in a value, more than the measured values' mean size of 0.34 eV, and 0.43 eV in a change between two junctions, which beats predicting no change (0.73 eV) only through one of the five. Two barriers calculated as 1.1 eV were measured as 0.16 and 0.30 eV, and one calculated as −0.54 eV as 0.15 eV. HSE06, which hadn't been chosen beforehand, did better on the same five, with 0.37 eV in a value and 0.16 eV in a change. The barrier for electrons did worse than predicting no change, with a mean error of 1.2 eV on six junctions, whose values were derived from valence offsets and gaps, or from tunnelling fits that their authors call underestimates (Kim et al., 2017 and 2019; Cho et al., 2021). Alloys and the gaps are unchecked.", "properties": {"barrier for holes": {"bar": "missed, with too few cases, an error in a change of 0.43 eV, against a bar of 0.35 and 0.73 for predicting no change, and an error in a value of 0.58 eV, against a bar of 0.17", "least_change_taken_as_resolved": "0.75 eV"}}, "failed": {"barrier for electrons": "an error in a change of 0.83 eV, against a bar of 0.13 and 0.27 for predicting no change"}}, "warnings": "An alloy is one small ordered cell, the interfaces are undoped, and the atoms don't vibrate. Whether a layer could be grown, or would relax its strain, separate or take another structure, is untested. Each bulk layer keeps a centre of inversion, so a ferroelectric is calculated unpolarised. The superlattice's free planes can polarise. In five junctions with a titanate, barring their moves in the plane changed the r²SCAN line-up by up to 0.05 eV. Relaxed in the DFT code's r²SCAN, eleven alloys' lattice constants lay from 0.1% below to 0.8% above the interpolated ones, so an alloy's strains can be out by that much. Two B cations in equal amounts are in rock-salt order, whose gap may be far from a random alloy's. The layers share an AO plane at one interface and a BO₂ plane at the other, and the barriers are the mean of the two. Those planes leave no charge even where the cations' valences differ, so any electron gas is left out.", "definitions": "The barrier for electrons is the second layer's conduction edge less the first's, and that for holes is the first's valence edge less the second's. Of the four methods, the last is the result. The substrate only sets the lattice in the plane. Strain is positive under tension, against a lattice that in an alloy is interpolated linearly between calculated ones.", "barriers_from_the_first_layer_into_the_second_eV": {"r²SCAN": {"electrons": 3.272, "holes": -0.476}, "HSE06": {"electrons": 3.769, "holes": -0.287}, "dielectric-dependent hybrid": {"electrons": 3.861, "holes": -0.024}, "that hybrid with spin–orbit coupling": {"electrons": 3.904, "holes": -0.039}}, "calculated_alignment": "between straddling and staggered, as one barrier is under 0.1 eV", "layers": [{"material": "KNbO₃", "is_an_ordered_model_of_an_alloy": false, "strains_along_the_cell_vectors_in_the_plane_percent": [-0.16, -0.16], "principal_strains_in_the_plane_percent": [-0.16, -0.16], "strain_along_the_growth_percent": 0.06, "mean_bonds_A": {"Nb–O": 1.996}, "mean_B_O_B_angles_degrees": {"in the plane": 180.0, "across the plane": 180.0}, "electronic_permittivity_r2scan": 5.73, "share_of_exact_exchange": 0.175, "orbitals_of_the_edges_r2scan": {"valence": {"O 2p": 1.0}, "conduction": {"Nb 4d": 1.0}}, "gap_eV": {"r²SCAN": 1.952, "HSE06": 2.834, "dielectric-dependent hybrid": 2.947, "that hybrid with spin–orbit coupling": 2.902}, "structure_before_relaxing_A": {"symbols": ["O", "O", "O", "O", "O", "O", "O", "O", "O", "O", "O", "O", "Nb", "Nb", "Nb", "Nb", "K", "K", "K", "K"], "cell": [[5.643, 0.0, 0.0], [0.0, 5.643, 0.0], [0.0, 0.0, 7.999645]], "positions": [[1.269675, 1.551825, -0.20002], [4.091175, 1.269675, 0.20002], [1.551825, 4.373325, -0.20002], [4.373325, 4.091175, 0.20002], [0.28211, 0.0, 1.999911], [2.53939, 2.8215, 1.999911], [1.269675, 1.551825, 4.199842], [4.091175, 1.269675, 3.799803], [1.551825, 4.373325, 4.199842], [4.373325, 4.091175, 3.799803], [-0.28211, 0.0, 5.999734], [3.10361, 2.8215, 5.999734], [0.0, 0.0, 0.0], [2.8215, 2.8215, 0.0], [0.0, 0.0, 3.999823], [2.8215, 2.8215, 3.999823], [2.8215, 0.0, 1.999911], [0.0, 2.8215, 1.999911], [2.8215, 0.0, 5.999734], [0.0, 2.8215, 5.999734]]}, "structure_after_relaxing_A": {"symbols": ["O", "O", "O", "O", "O", "O", "O", "O", "O", "O", "O", "O", "Nb", "Nb", "Nb", "Nb", "K", "K", "K", "K"], "cell": [[5.643, 0.0, 0.0], [0.0, 5.643, 0.0], [0.0, 0.0, 7.997081]], "positions": [[1.410723, 1.410778, 7.997016], [4.232223, 1.410722, 6.5e-05], [1.410777, 4.232278, 7.997016], [4.232277, 4.232222, 6.5e-05], [0.000109, 3e-06, 1.99927], [2.821391, 2.821503, 1.99927], [1.410723, 1.410778, 3.998606], [4.232223, 1.410722, 3.998476], [1.410777, 4.232278, 3.998606], [4.232277, 4.232222, 3.998476], [5.642891, -3e-06, 5.997811], [2.821609, 2.821497, 5.997811], [0.0, 0.0, 0.0], [2.8215, 2.8215, 0.0], [0.0, 0.0, 3.998541], [2.8215, 2.8215, 3.998541], [2.821574, 6e-06, 1.99927], [-7.4e-05, 2.821506, 1.99927], [2.821426, -6e-06, 5.997811], [7.4e-05, 2.821494, 5.997811]]}}, {"material": "LaGa₀.₅Lu₀.₅O₃", "is_an_ordered_model_of_an_alloy": true, "strains_along_the_cell_vectors_in_the_plane_percent": [-1.21, -1.21], "principal_strains_in_the_plane_percent": [-1.21, -1.21], "strain_along_the_growth_percent": 1.51, "mean_bonds_A": {"Ga–O": 1.999, "Lu–O": 2.173}, "warning": "The check against measurements took every spin–orbit shift from r²SCAN, so it doesn't test this layer's valence edge's, which is the hybrid's own.", "spin_orbit_shift_of_the_valence_edge": {"method": "the dielectric-dependent hybrid, in the DFT code's", "k_mesh": [2, 2, 2], "eV": 0.021}, "mean_B_O_B_angles_degrees": {"in the plane": 149.6, "across the plane": 149.9}, "electronic_permittivity_r2scan": 4.51, "share_of_exact_exchange": 0.222, "orbitals_of_the_edges_r2scan": {"valence": {"O 2p": 0.78, "Ga 3d": 0.006, "Lu 4f": 0.179, "La 5p": 0.016, "La 5d": 0.013}, "conduction": {"O 2s": 0.009, "O 2p": 0.013, "Lu 5d": 0.126, "La 5d": 0.169, "La 4f": 0.678}}, "gap_eV": {"r²SCAN": 4.748, "HSE06": 6.316, "dielectric-dependent hybrid": 6.783, "that hybrid with spin–orbit coupling": 6.767}, "structure_before_relaxing_A": {"symbols": ["O", "O", "O", "O", "O", "O", "O", "O", "O", "O", "O", "O", "Ga", "Lu", "Lu", "Ga", "La", "La", "La", "La"], "cell": [[5.643, 0.0, 0.0], [0.0, 5.643, 0.0], [0.0, 0.0, 8.13712]], "positions": [[1.269675, 1.551825, -0.203428], [4.091175, 1.269675, 0.203428], [1.551825, 4.373325, -0.203428], [4.373325, 4.091175, 0.203428], [0.28215, 0.0, 2.03428], [2.53935, 2.8215, 2.03428], [1.269675, 1.551825, 4.271988], [4.091175, 1.269675, 3.865132], [1.551825, 4.373325, 4.271988], [4.373325, 4.091175, 3.865132], [-0.28215, 0.0, 6.10284], [3.10365, 2.8215, 6.10284], [0.0, 0.0, 0.0], [2.8215, 2.8215, 0.0], [0.0, 0.0, 4.06856], [2.8215, 2.8215, 4.06856], [2.8215, 0.0, 2.03428], [0.0, 2.8215, 2.03428], [2.8215, 0.0, 6.10284], [0.0, 2.8215, 6.10284]]}, "structure_after_relaxing_A": {"symbols": ["O", "O", "O", "O", "O", "O", "O", "O", "O", "O", "O", "O", "Ga", "Lu", "Lu", "Ga", "La", "La", "La", "La"], "cell": [[5.643, 0.0, 0.0], [0.0, 5.643, 0.0], [0.118117, 0.0, 8.200048]], "positions": [[1.205652, 1.597031, 7.783345], [4.078797, 1.113083, 0.425133], [1.68232, 4.529917, 7.774915], [4.555465, 4.045969, 0.416704], [0.561356, 0.140094, 1.96949], [2.319202, 2.961594, 2.130534], [1.316356, 1.708417, 4.525157], [3.968094, 1.224469, 3.68332], [1.793023, 4.418531, 4.516728], [4.444761, 3.934583, 3.674891], [5.199761, -0.140094, 6.230559], [3.441915, 2.681406, 6.069514], [-0.0, 0.0, -0.0], [2.8215, 2.8215, 0.0], [0.059058, 0.0, 4.100024], [2.880558, 2.8215, 4.100024], [2.915522, -0.213198, 2.070986], [-0.034964, 2.608302, 2.029038], [2.845595, 0.213198, 6.129062], [0.153081, 3.034698, 6.17101]]}}], "superlattice": {"thicknesses_A": {"KNbO₃": 22.0, "LaGa₀.₅Lu₀.₅O₃": 26.7}, "atoms_held": [1, 3, 6, 8, 11, 14, 17, 20, 23, 26, 29, 31, 34, 36, 39, 42, 45, 48, 51, 53, 56, 59, 63, 66, 70, 73, 76, 79, 82, 85, 89, 92, 95, 98, 102, 105, 108, 111, 115, 118], "structure_before_relaxing_A": {"symbols": ["O", "O", "O", "O", "O", "O", "O", "O", "O", "O", "O", "O", "O", "O", "O", "O", "O", "O", "O", "O", "O", "O", "O", "O", "O", "O", "O", "O", "O", "O", "O", "O", "O", "Nb", "Nb", "Nb", "Nb", "Nb", "Nb", "Nb", "Nb", "Nb", "Nb", "Nb", "K", "K", "K", "K", "K", "K", "K", "K", "K", "K", "K", "O", "O", "O", "O", "O", "O", "O", "O", "O", "O", "O", "O", "O", "O", "O", "O", "O", "O", "O", "O", "O", "O", "O", "O", "O", "O", "O", "O", "O", "O", "O", "O", "O", "O", "O", "O", "O", "O", "O", "Ga", "Ga", "Ga", "Lu", "Lu", "Lu", "Lu", "Lu", "Lu", "Lu", "Ga", "Ga", "Ga", "La", "La", "La", "La", "La", "La", "La", "La", "La", "La", "La", "La", "La"], "cell": [[5.643, 0.0, 0.0], [0.0, 5.643, 0.0], [0.38388, 0.0, 48.642129]], "positions": [[1.794603, 1.410778, 48.642064], [1.410723, 1.410778, 7.997016], [1.410723, 1.410778, 15.994097], [4.232223, 1.410722, 7.997146], [4.232223, 1.410722, 15.994227], [1.794657, 4.232278, 48.642064], [1.410777, 4.232278, 7.997016], [1.410777, 4.232278, 15.994097], [4.232277, 4.232222, 7.997146], [4.232277, 4.232222, 15.994227], [5.643109, 3e-06, 1.99927], [5.643109, 3e-06, 9.996351], [5.643109, 3e-06, 17.993432], [2.821391, 2.821503, 1.99927], [2.821391, 2.821503, 9.996351], [2.821391, 2.821503, 17.993432], [1.410723, 1.410778, 3.998606], [1.410723, 1.410778, 11.995687], [1.410723, 1.410778, 19.992768], [4.232223, 1.410722, 3.998476], [4.232223, 1.410722, 11.995557], [4.232223, 1.410722, 19.992638], [1.410777, 4.232278, 3.998606], [1.410777, 4.232278, 11.995687], [1.410777, 4.232278, 19.992768], [4.232277, 4.232222, 3.998476], [4.232277, 4.232222, 11.995557], [4.232277, 4.232222, 19.992638], [5.642891, 5.642997, 5.997811], [5.642891, 5.642997, 13.994892], [2.821609, 2.821497, 5.997811], [2.821609, 2.821497, 13.994892], [2.821609, 2.821497, 21.991973], [-0.0, -0.0, -0.0], [5.643, -0.0, 7.997081], [5.643, -0.0, 15.994162], [2.8215, 2.8215, 7.997081], [2.8215, 2.8215, 15.994162], [5.643, -0.0, 3.998541], [5.643, -0.0, 11.995622], [5.643, -0.0, 19.992703], [2.8215, 2.8215, 3.998541], [2.8215, 2.8215, 11.995622], [2.8215, 2.8215, 19.992703], [2.821574, 6e-06, 1.99927], [2.821574, 6e-06, 9.996351], [2.821574, 6e-06, 17.993432], [5.642926, 2.821506, 1.99927], [5.642926, 2.821506, 9.996351], [5.642926, 2.821506, 17.993432], [2.821426, 5.642994, 5.997811], [2.821426, 5.642994, 13.994892], [5.643074, 2.821494, 5.997811], [5.643074, 2.821494, 13.994892], [5.643074, 2.821494, 21.991973], [1.117064, 1.597031, 23.625282], [1.235181, 1.597031, 31.82533], [1.353298, 1.597031, 40.025378], [4.108326, 1.113083, 24.467118], [4.226443, 1.113083, 32.667166], [4.34456, 1.113083, 40.867214], [4.078797, 1.113083, 0.425133], [1.593732, 4.529917, 23.616852], [1.711849, 4.529917, 31.8169], [1.829966, 4.529917, 40.016948], [4.584994, 4.045969, 24.458689], [4.703111, 4.045969, 32.658737], [4.821228, 4.045969, 40.858785], [4.555465, 4.045969, 0.416704], [0.590885, 0.140094, 26.011475], [0.709002, 0.140094, 34.211523], [0.827119, 0.140094, 42.411571], [2.348731, 2.961594, 26.172519], [2.466848, 2.961594, 34.372567], [2.584965, 2.961594, 42.572615], [1.345885, 1.708417, 28.567142], [1.464002, 1.708417, 36.76719], [1.582119, 1.708417, 44.967238], [3.997623, 1.224469, 27.725305], [4.11574, 1.224469, 35.925353], [4.233857, 1.224469, 44.125401], [1.822552, 4.418531, 28.558713], [1.940669, 4.418531, 36.758761], [2.058786, 4.418531, 44.958809], [4.47429, 3.934583, 27.716876], [4.592407, 3.934583, 35.916924], [4.710524, 3.934583, 44.116972], [5.111173, 5.502906, 22.072496], [5.22929, 5.502906, 30.272544], [5.347407, 5.502906, 38.472592], [5.465524, 5.502906, 46.67264], [3.471444, 2.681406, 30.111499], [3.589561, 2.681406, 38.311547], [3.707678, 2.681406, 46.511595], [5.672529, -0.0, 24.041985], [5.790646, -0.0, 32.242033], [5.908763, -0.0, 40.442081], [2.851029, 2.8215, 24.041985], [2.969146, 2.8215, 32.242033], [3.087263, 2.8215, 40.442081], [2.8215, 2.8215, -0.0], [5.731587, -0.0, 28.142009], [5.849704, -0.0, 36.342057], [5.967821, -0.0, 44.542105], [2.910087, 2.8215, 28.142009], [3.028204, 2.8215, 36.342057], [3.146321, 2.8215, 44.542105], [2.945051, 5.429802, 26.112971], [3.063168, 5.429802, 34.313019], [3.181285, 5.429802, 42.513067], [5.637565, 2.608302, 26.071023], [5.755682, 2.608302, 34.271071], [5.873799, 2.608302, 42.471119], [2.757007, 0.213198, 21.970999], [2.875124, 0.213198, 30.171047], [2.993241, 0.213198, 38.371095], [3.111358, 0.213198, 46.571143], [5.82561, 3.034698, 30.212995], [5.943727, 3.034698, 38.413043], [0.418844, 3.034698, 46.613091]]}, "structure_after_relaxing_A": {"symbols": ["O", "O", "O", "O", "O", "O", "O", "O", "O", "O", "O", "O", "O", "O", "O", "O", "O", "O", "O", "O", "O", "O", "O", "O", "O", "O", "O", "O", "O", "O", "O", "O", "O", "Nb", "Nb", "Nb", "Nb", "Nb", "Nb", "Nb", "Nb", "Nb", "Nb", "Nb", "K", "K", "K", "K", "K", "K", "K", "K", "K", "K", "K", "O", "O", "O", "O", "O", "O", "O", "O", "O", "O", "O", "O", "O", "O", "O", "O", "O", "O", "O", "O", "O", "O", "O", "O", "O", "O", "O", "O", "O", "O", "O", "O", "O", "O", "O", "O", "O", "O", "O", "Ga", "Ga", "Ga", "Lu", "Lu", "Lu", "Lu", "Lu", "Lu", "Lu", "Ga", "Ga", "Ga", "La", "La", "La", "La", "La", "La", "La", "La", "La", "La", "La", "La", "La"], "cell": [[5.643, 0.0, 0.0], [0.0, 5.643, 0.0], [0.38388, 0.0, 48.642129]], "positions": [[1.485087, 1.530393, 48.136599], [1.410723, 1.410778, 7.997016], [1.37184, 1.413364, 15.972744], [4.232223, 1.410722, 7.997146], [4.191278, 1.414544, 16.016336], [1.894568, 4.513764, 48.103903], [1.410777, 4.232278, 7.997016], [1.372675, 4.224814, 15.968605], [4.232277, 4.232222, 7.997146], [4.186119, 4.230799, 16.015321], [5.754821, 0.021858, 1.94837], [5.643109, 3e-06, 9.996351], [5.69378, -0.019105, 17.983407], [2.679404, 2.830726, 2.122739], [2.821391, 2.821503, 9.996351], [2.718792, 2.811633, 17.991597], [1.374024, 1.393532, 4.066487], [1.410723, 1.410778, 11.995687], [1.424625, 1.369754, 20.145027], [4.210477, 1.399815, 3.990698], [4.232223, 1.410722, 11.995557], [4.187926, 1.353264, 19.864858], [1.362958, 4.235995, 4.061425], [1.410777, 4.232278, 11.995687], [1.489995, 4.292665, 20.172398], [4.209232, 4.241925, 3.990278], [4.232277, 4.232222, 11.995557], [4.260102, 4.19223, 19.894079], [5.612068, 5.642518, 6.006936], [5.642891, 5.642997, 13.994892], [2.811573, 2.82329, 6.029883], [2.821609, 2.821497, 13.994892], [3.048593, 2.688486, 21.877415], [-0.0919, 0.004522, 0.018916], [5.643, 0.0, 7.997081], [5.756347, 0.002596, 16.007562], [2.8215, 2.8215, 7.997081], [2.920927, 2.825557, 15.974204], [5.754561, -0.006069, 4.05492], [5.643, 0.0, 11.995622], [5.603415, 0.114724, 20.032965], [2.929753, 2.815294, 3.99775], [2.8215, 2.8215, 11.995622], [2.84187, 2.94562, 19.963977], [2.838912, -0.017828, 2.075824], [2.821574, 6e-06, 9.996351], [2.833155, 0.026173, 17.959861], [5.648136, 2.795364, 2.075071], [5.642926, 2.821506, 9.996351], [5.66274, 2.841407, 17.97115], [2.847077, 5.641052, 6.0258], [2.821426, 5.642994, 13.994892], [5.662962, 2.819401, 6.028486], [5.643074, 2.821494, 13.994892], [5.687148, 2.930674, 22.086094], [1.282951, 1.472535, 23.800806], [1.235181, 1.597031, 31.82533], [1.353892, 1.598153, 40.008184], [4.170488, 1.104471, 24.354391], [4.226443, 1.113083, 32.667166], [4.340245, 1.111414, 40.835681], [3.981739, 1.060153, -0.019326], [1.705897, 4.569484, 23.737908], [1.711849, 4.529917, 31.8169], [1.83107, 4.52677, 40.002322], [4.59811, 4.102038, 24.472857], [4.703111, 4.045969, 32.658737], [4.818573, 4.043274, 40.831042], [4.595767, 3.976735, 0.002905], [0.584296, 0.115598, 26.072639], [0.709002, 0.140094, 34.211523], [0.82331, 0.136602, 42.341541], [2.384672, 2.973574, 26.189872], [2.466848, 2.961594, 34.372567], [2.590826, 2.956109, 42.531031], [1.360352, 1.717898, 28.571827], [1.464002, 1.708417, 36.76719], [1.559404, 1.709067, 44.865991], [4.01285, 1.234458, 27.720055], [4.11574, 1.224469, 35.925353], [4.220296, 1.21058, 44.086973], [1.838794, 4.426322, 28.57161], [1.940669, 4.418531, 36.758761], [2.058587, 4.429667, 44.85221], [4.500242, 3.931613, 27.728944], [4.592407, 3.934583, 35.916924], [4.723977, 3.911655, 44.082466], [5.323618, 5.628076, 21.919045], [5.229981, 5.506625, 30.289084], [5.347407, 5.502906, 38.472592], [5.51487, 5.529038, 46.550037], [3.481375, 2.682573, 30.118023], [3.589561, 2.681406, 38.311547], [3.633967, 2.6998, 46.427499], [5.762701, -0.018721, 24.142337], [5.790646, 0.0, 32.242033], [5.904776, -0.001173, 40.409195], [2.877285, 2.821334, 24.075927], [2.969146, 2.8215, 32.242033], [3.088478, 2.819735, 40.416237], [2.785071, 2.865724, -0.024854], [5.736992, 0.008163, 28.168529], [5.849704, 0.0, 36.342057], [5.972946, -0.009117, 44.444399], [2.932394, 2.832231, 28.153468], [3.028204, 2.8215, 36.342057], [3.126878, 2.824771, 44.479574], [2.959917, 5.455488, 26.09923], [3.063168, 5.429802, 34.313019], [3.173556, 5.424816, 42.464199], [5.678933, 2.629712, 26.066085], [5.755682, 2.608302, 34.271071], [5.879029, 2.603335, 42.424413], [2.776297, 0.186765, 22.152038], [2.878465, 0.216984, 30.17783], [2.993241, 0.213198, 38.371095], [3.120299, 0.236414, 46.466684], [5.832671, 3.038921, 30.211812], [5.943727, 3.034698, 38.413043], [0.351856, 3.012249, 46.493979]]}}, "run_times": ["r²SCAN relaxation of a strained layer in the DFT code, 4 runs (20 atoms): 28 to 175 s each on 16 vCPUs (AMD EPYC, Intel Xeon).", "r²SCAN bands and permittivity of a strained layer in the DFT code, 2 runs (20 atoms): 53 to 156 s each on 16 vCPUs (Intel Xeon).", "r²SCAN, HSE06, dielectric-dependent hybrid and spin–orbit levels of a strained layer in the DFT code, 2 runs (20 atoms): 128 to 212 s each on 16 vCPUs (Intel Xeon).", "r²SCAN relaxation of the superlattice (120 atoms): 727 s on 16 vCPUs (Intel Xeon).", "r²SCAN levels of a strained layer in the DFT code, without and with spin–orbit coupling (20 atoms): 11 s on 32 vCPUs (AMD EPYC).", "dielectric-dependent hybrid levels of a strained layer in the DFT code, without and with spin–orbit coupling (20 atoms): 58 s on 32 vCPUs (Intel Xeon)."]}